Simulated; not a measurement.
{"formula": "Ba2ScO4", "space_group": "I4/mmm", "property": "vacancy", "of": {"defect": "O vacancy", "site": ["O", "4e", 0, 0, 0.1591], "charge": 0}, "method": {"name": "r²SCAN supercell, relaxed in a fixed cell", "program": "dft", "known_error": "In 25 pure metals the vacancy's energy was 0.3 eV from the measured one on average and up to 1.1 eV off, and O's in twelve oxides 0.8 eV and up to 1.9; no alloy or metallic compound was checked, and of magnetic compounds only two oxides, whose O vacancies were 0.3 and 0.9 eV too high."}, "notes": ["It is in a ferromagnetic supercell of 49 atoms that repeats every 9.3 Å.", "An element's sites are numbered in the order in which the structure lists them.", "The remaining notes are on the crystal's structure and ground state.", "r²SCAN can give a metal moments that are too large, or that the real one lacks, and can choose the wrong order."], "caution": "The crystal's structure or ground state is in some doubt; see the notes after the results.", "structure": {"cell": {"a": 4.175, "c": 13.335}, "sites": [["Ba", "4e", 0, 0, 0.3579], ["Sc", "2a", 0, 0, 0], ["O", "4c", 0, 0.5, 0], ["O", "4e", 0, 0, 0.1591]], "relaxed_in": "r²SCAN", "starting_structure": "a calculated one from the Open Quantum Materials Database"}, "values": {"formation_energy_with_its_atom_put_in_its_element_eV": -0.04, "the_same_with_no_atom_moved_eV": 1.48, "element_as": "O₂ molecules", "change_of_net_moment_muB": -2.0}, "ground_state": {"method": "r²SCAN", "program": "dft", "energy_above_hull_meV_per_atom": 57, "magnetic_order": "ferromagnetic"}, "notes_on_the_results": {"notes": ["Of the sites that DFT relaxed, the cheapest is O2. Since its energy is below zero, the perfect crystal would give up some O to the element.", "Relaxing moves the nearest atom, Sc, by 0.21 Å outwards.", "A learned potential (PET-OMat) gave DFT its first guesses, and found no other low minimum by pushing the atoms around this vacancy. Also relaxed: O1, 0.12 eV higher (its largest move is O's 0.28 Å).", "The remaining notes are on the crystal's structure and ground state.", "The crystal's carriers and moments are those of holes in its anions' p bands. A functional without exact exchange spreads such holes too far, and so can a hybrid on the same symmetric structure. A real crystal would probably trap them, on single anions or in bonds between two, and not be a magnetic metal."]}, "run_times": {"this_property": ["The learned potential PET-OMat, relaxations of a supercell with a vacancy (48 atoms, 2 defect positions): 38 s on 16 vCPUs (AMD EPYC).", "r²SCAN relaxation in a fixed cell, 3 runs (24 k-points, spin-polarised, 5 steps): from 36 s to 52 s (both of those: 48 atoms) on 16 vCPUs (AMD EPYC), summing to 2.3 min.", "r²SCAN single point, 5 runs (spin-polarised): from 23 s (48 atoms, 24 k-points) to 3.5 min (48 atoms, 180 k-points) on 16 vCPUs (AMD EPYC), summing to 8.1 min.", "r²SCAN single point (7 atoms, 168 k-points, spin-polarised): 14 s on 4 vCPUs (AMD EPYC).", "Together these used 3.0 vCPU-hours.", "Its runs, timed or not, include those on the perfect crystal, but not any shared ones behind its element's energy."]}}